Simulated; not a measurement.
{"formula": "BeGeAsP", "space_group": "I2_12_12_1", "property": "electronic permittivity and Born charges", "method": {"name": "HSE06 perturbation theory, with the ions held, on the structure from r²SCAN", "program": "dft", "known_error": "In our tests of HSE06 on 19 crystals without moments, the electronic permittivity was typically 2% from the measured one, and at worst 35% too low."}, "notes": ["Those differ slightly, which adds to the error of any difference between the runs, and can by itself fail a check.", "The structure's stability wasn't tested in HSE06."], "caution": "Some of these results are doubtful; see the notes after them.", "values": {"electronic_permittivity": null, "refractive_index": null, "principal_refractive_indices": null, "birefringence": null, "reflectance_below_the_gap": null, "electronic_polarisability_Å3_per_formula_unit": null, "electronic_permittivity_tensor": null, "born_charges_e": null}, "structure": {"cell": {"a": 5.284, "b": 5.297, "c": 10.628}, "sites": [["Be", "4c", 0, 0.25, 0.1184], ["Ge", "4c", 0, 0.25, 0.6221], ["As", "4a", 0.2182, 0, 0.25], ["P", "4b", 0.25, 0.4777, 0]], "relaxed_in": "r²SCAN", "starting_structure": "a calculated one from the Open Quantum Materials Database"}, "ground_state": {"method": "r²SCAN", "program": "dft", "energy_above_hull_meV_per_atom": 8, "magnetic_order": "none"}, "notes_on_the_results": {"notes": ["The numbers that follow are only as calculated, and are too unsure to count as results. The response to a field didn't converge with the k-points of our usual mesh, nor with those of a finer one.", "Electronic permittivity ε∞, with the ions held: 9.80 along a, 9.77 along b and 9.70 along c, with a mean of 9.76. Well below the gap and above the vibrations, the mean gives a refractive index of 3.124, and the birefringence is 0.015.", "Born charges in e, as means over directions: Be +0.98, Ge +1.85, As −1.24 (principal values −1.67, −1.06 and −0.99), P −1.59 (principal values −1.94, −1.49 and −1.34).", "Where the gap without exact exchange is narrow or closed, as it is here, HSE06's electronic permittivity can be far off.", "The remaining notes are on the crystal's structure and ground state.", "At its size, the gap in r²SCAN is typically 20 to 40% too narrow, by our tests, and can be under half the real one."]}, "run_times": {"this_property": ["HSE06 single point (8 atoms, 48 k-points): 15 s on 16 vCPUs (AMD EPYC).", "HSE06 DFPT permittivity and Born charges with their ground state (8 atoms, 48 k-points): 9.7 min on 16 vCPUs (Intel Xeon).", "HSE06 DFPT permittivity and Born charges with their ground state (8 atoms, 245 k-points): 51 min on 32 vCPUs (AMD EPYC).", "r²SCAN DFPT permittivity and Born charges with their ground state (8 atoms, 48 k-points): 55 s on 4 vCPUs (AMD EPYC).", "r²SCAN DFPT permittivity and Born charges with their ground state, 2 runs (8 atoms): 16 s (245 k-points) and 38 s (144 k-points, 9×9×9 k-mesh for the density and further k-points of its own for the field's response) on 16 vCPUs (AMD EPYC).", "Together these used 30 vCPU-hours."]}}